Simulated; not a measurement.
{"formula": "GaTeSe2", "space_group": "P1", "property": "orbital make-up of the electronic states", "method": {"name": "r²SCAN+rVV10, with Löwdin's projections of the states", "program": "our DFT code", "known_error": "In our tests on 61 crystals, our DFT code and VASP agreed within 0.05 eV on a centre and 1 point on a share nine times in ten, but another choice of orbitals often changes a share by 10 to 60% of itself, and typically moves a centre by 0.1 eV, or by 0.3 for an early metal's d and 0.7 for a metal's p."}, "notes": ["Our DFT code projects the states on free atoms' orbitals, made orthogonal by Löwdin's method, and our own script averages over energy, so counts and shares are approximate.", "A shell's centre is the mean energy of the middle 80% of its filled states, over all its element's atoms, and its marks are the means around their 10% and 90% points. Its count includes its share of the bonds, so a formally empty shell has one too.", "Energies are from the valence-band top, and states are counted down to −17 eV. A shell may have gaps between its marks, so its centre is a mean and needn't be a level. Weight in a distant band can pull a mark far out, and the centre too.", "The shares of the highest filled and the lowest empty state are means over any states that are degenerate with them. Those within 0.3 eV can differ, since a flatter band nearby can outweigh that state.", "The rest of the states lies in shells that aren't named, such as most elements' outer s, or in no orbital, as between the atoms.", "These states are calculated without spin–orbit coupling, which would split Se 4p and Te 5p.", "The remaining notes are on the crystal's structure and ground state.", "Without spin–orbit coupling, a narrow gap in r²SCAN+rVV10 of a compound of Sb, Te, Hg or Tl can be too wide as well as too narrow."], "caution": "The crystal's structure or ground state is in some doubt; see the notes after the results.", "values": {"filled_shells": {"Ga 4s": {"electrons_per_atom": 1.1, "centre_eV": -7.45, "lower_mark_eV": -13.6, "upper_mark_eV": -4.2}, "Ga 4p": {"electrons_per_atom": 1.8, "centre_eV": null, "lower_mark_eV": null, "upper_mark_eV": -2.0}, "Te 5s": {"electrons_per_atom": 1.9, "centre_eV": -11.2, "lower_mark_eV": -14.4, "upper_mark_eV": -5.4}, "Te 5p": {"electrons_per_atom": 3.8, "centre_eV": -3.33, "lower_mark_eV": -7.3, "upper_mark_eV": -0.7}, "Se 4p": {"electrons_per_atom": 4.4, "centre_eV": -3.09, "lower_mark_eV": -6.2, "upper_mark_eV": -1.2}}, "shares_within_0.3_eV_of_the_valence_band_top_percent": {"Te 5p": 73, "Se 4p": 21, "Ga 4p": 1, "Te 5s": 1, "Ga 4s": 1, "the rest": 3}, "shares_within_0.3_eV_of_the_conduction_band_bottom_percent": {"Te 5p": 47, "Se 4p": 37, "Ga 4p": 4, "Ga 4s": 4, "Te 5s": 1, "the rest": 7}, "shares_of_the_highest_filled_state_percent": {"Te 5p": 78, "Se 4p": 17, "Ga 4p": 1, "Te 5s": 1, "Ga 4s": 1, "the rest": 3}, "shares_of_the_lowest_empty_state_percent": {"Te 5p": 44, "Se 4p": 38, "Ga 4p": 6, "Ga 4s": 3, "Te 5s": 1, "the rest": 8}}, "structure": {"cell": {"a": 3.855, "b": 7.701, "c": 8.038, "alpha": 94.08, "beta": 78.79, "gamma": 79.92}, "sites": [["Ga", "1a", 0, 0, 0], ["Ga", "1a", 0.2667, 0.3454, 0.2683], ["Te", "1a", 0.0488, 0.2722, 0.8054], ["Te", "1a", 0.9521, 0.7776, 0.7528], ["Se", "1a", 0.362, 0.4738, 0.9991], ["Se", "1a", 0.41, 0.0185, 0.1947], ["Se", "1a", 0.668, 0.4418, 0.4308], ["Se", "1a", 0.7078, 0.0531, 0.6178]], "relaxed_in": "r²SCAN+rVV10", "starting_structure": "a calculated one from the Alexandria database"}, "ground_state": {"method": "r²SCAN+rVV10", "program": "our DFT code", "energy_above_hull_meV_per_atom": 104, "magnetic_order": "none"}, "notes_on_the_results": {"notes": ["Part of Ga 4p lies far down, among the s bands, which pull its lower mark down to −13.8 eV, and can pull its centre too, which comes out at −5.98 eV, so neither is given as a value.", "The remaining notes are on the crystal's structure and ground state.", "The crystal's relaxation moved far from the starting structure."]}, "run_times": {"this_property": ["Our DFT code, r²SCAN+rVV10 single point with density of states (8 atoms, 128 k-points, 840-point k-mesh for the density of states): 89 s on 16 vCPUs (Intel Xeon)."]}}